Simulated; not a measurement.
{"title": "HCl breaking the Si–O back bond of (*O)₂SiF₂, with H₂O as the proton's relay, on α-quartz SiO₂(0001) with 9.7 geminal silanols per nm²", "sort": "cleavage of a back bond", "process": "chemical etching, by neutral molecules or atoms in a vacuum, with no ions, light or solvent", "equation": "(*O)₂SiF₂ + HCl(g) + H₂O(g) → (*O)SiClF₂ + *OH + H₂O(g)", "notation": "A star marks an atom that is bound to the rest of the solid, a dot a dangling bond, and (g) one molecule or atom in the gas.", "surface": "α-quartz SiO₂(0001) with 9.7 geminal silanols per nm². On the reacting Si atom, F and F took the place of OH and OH.", "molecules": ["HCl, hydrogen chloride", "H₂O, water"], "series": [{"series": "A molecule breaks one of a surface atom's bonds (the proton's relay: H₂O; the surface: α-quartz SiO₂(0001) with 9.7 geminal silanols per nm²; the site: 1; the bond: to *O (a back bond); the atom's end groups: F₂; the atom's bonds to the solid: 2)", "what_changes": "the etchant", "here": "HCl"}, {"series": "A molecule breaks one of a surface atom's bonds (the etchant: HCl; the surface: α-quartz SiO₂(0001) with 9.7 geminal silanols per nm²; the site: 1; the bond: to *O (a back bond); the atom's end groups: F₂; the atom's bonds to the solid: 2)", "what_changes": "the proton's relay", "here": "H₂O"}, {"series": "A molecule breaks one of a surface atom's bonds (the etchant: HCl; the proton's relay: H₂O; the surface: α-quartz SiO₂(0001) with 9.7 geminal silanols per nm²; the site: 1; the bond: to *O (a back bond); the atom's bonds to the solid: 2)", "what_changes": "the atom's end groups", "here": "F₂"}, {"series": "A molecule breaks one of a surface atom's bonds (the etchant: HCl; the proton's relay: H₂O; the surface: α-quartz SiO₂(0001) with 9.7 geminal silanols per nm²; the site: 1; the atom's end groups at first: F₂; the kind of bond: one to the solid; the earlier steps' gas: HF)", "what_changes": "the number of earlier steps on that atom", "here": "0, (*O)₂SiF₂, bond to *O (a back bond)"}], "method": {"slab": "The slab was cut from the bulk crystal, with five planes of Si. Its lowest layers are held at the bulk's places, and their cut bonds are capped with OH. Its top was annealed with the learned potential PET-MAD-S 1.6, and r²SCAN+rVV10 then chose among several forms. For this record DFT relaxed all but the 56 held atoms of the slab's 145 (Si₃₅H₂₆O₈₂F₂), in a periodic cell of 12.88 by 12.88 Å at 120° (1.44 nm²) that is 27.5 Å high. The cell's sides and the held atoms' places were set beforehand, with our DFT code, another plane-wave PAW code.", "dft": "Plane-wave PAW DFT in VASP 6.6.1, with a cutoff of 500 eV, the Γ point alone, Gaussian smearing of 0.01 eV and a dipole correction. Each gas is one molecule in a box, at the same cutoff. The PAW datasets are VASP's Cl_h, F_GW_new, H_GW, O_GW_new and Si, whose projectors are applied in real space on slabs. Structures were converged on r²SCAN+rVV10's own forces, to 0.03 eV/Å unless a doubt says otherwise, by our optimiser, in which a learned potential only chooses the next point. Each energy is then a single point from a fresh start, with its total moment held at a whole number. Where a closed shell on a slab had orbitals that polarise easily, or a narrow gap, a start with opposed moments was tried too, and a triplet if that won, if the gap was narrow or, in r²SCAN+rVV10, if one atom had filled and empty levels close together. A molecule with a small gap was tried at other total moments. Other methods began from r²SCAN+rVV10's moments, and on a slab kept an open shell's total. The lowest state is given, and that search can miss a lower one. The values in HSE06-D3(BJ), rev-vdW-DF2 and RPBE are such single points on r²SCAN+rVV10's structures, and not those methods' own minima or saddles. RPBE has no dispersion term, so can put a state that dispersion binds, as it does a large adsorbed molecule, far too high. Short launches in RPBE start each run, seed its spins, and print the charges of r²SCAN+rVV10's orbitals, which they then hold still. Their energies and forces, of which VASP can warn, aren't used. HSE06's exact exchange is on VASP's coarser grid (PRECFOCK = Fast), which by an estimate puts about 1% of such cases off by 0.02 to 0.05 eV, or over 10% of a small value.", "search": "Paths were searched with the potential PET-MAD (PET-MAD-S 1.6, learned from r²SCAN without spin), with D3(BJ) added. From 2 choices of reacting atoms it relaxed 182 poses with the bonds half made, tried to climb from 14 of them to saddles, and drove the bonds from 16 other starts, and found 18 paths, repeats included. 7 of the lowest paths were then tried in DFT. Each saddle has a negative curvature in DFT, and was followed down on both sides. A lower path, or another reaction altogether, may exist. Any barrier between the gas and the path's start wasn't searched for in DFT. Beside those counts, a second search from 25 new starts, with another learned potential, offered DFT two further paths. The lowest product was also sought by a second search, from new starts. Adsorbed forms were then sought again, by 236 relaxations on PET-MAD, this time also keeping those in which a proton passes to a base. DFT relaxed 1 of the new forms, which gave the adsorbed complex. ", "zero_point_terms": "They are harmonic, from the vibrations of 15 atoms at and around the reacting bonds, with all the others held. DFT's are from central differences of 0.03 Å, which soften the turning of an X–H, so that a free H₂'s or HF's reads up to about 200i cm⁻¹. "}, "known_errors": ["Where 17 saddles from the same search were set against experiments, mostly for small molecules on silicon and metals, r²SCAN+rVV10's energy from the gas was off by 0.38 eV on average (70% of their mean size), and too low in 16. Against seven measured activation energies of eliminations from silanes, halodisilanes and germanes in the gas, r²SCAN+rVV10 with zero-point terms was off by 0.18 eV on average (8%), and missed our mark on the changes between like reactions (0.28 eV off, or about 100% of their mean size). On those molecules ωB97M-V (7%) and CCSD(T) (5%) met our marks. The highest step of one atom's removal didn't predict the measured activation energies of eight whole etches of Si and SiO₂, and missed our mark. Three of those, all by halogens or their atoms, had a stage for which no path to a stable product was found, and the other five were off by 0.8 eV on average (about 80%). These checks, and any counts of repeated searches, are from calculations in our DFT code, another code. The quickest 26 of 28 steps that were searched afresh in both codes had the same sort of outcome, though in one a search found only a part of the path. Their r²SCAN+rVV10 barriers and other energies differed by a mean 0.018 eV (under 2%), and by at most 0.05 eV but for two reaction energies (0.13 and 0.28 eV), whose searches probably found different products. The other 2 weren't compared.", "In a random 44 steps with a whole barrier, a harder search from another seed moved that by a mean 0.04 eV (3%), and lowered no highest saddle by over 0.05 eV, but in two it found only a barrier 0.3 or 0.5 eV (5 or 48%) higher. Of eight with a partial or stray path, it lowered one by 1.05 eV (75% of those barriers' mean). Of 11 with no barrier, it gave a saddle in one. ", "Energies are electronic ones, extrapolated to no smearing, with no zero-point, thermal or entropy terms and no spin–orbit coupling. They hold for this slab and coverage, and the slab's size wasn't varied for this case.", "A lower adsorbed form may still lie nearby. "], "reacting_bonds": {"mechanism_searched": "The reacting Si atom gains Cl, and the O atom from which it parts gains H. The proton goes by way of H₂O, which takes it and gives up one of its own.", "site_and_mechanism": "by a relay", "bonds_to_form": ["Si85–Cl146", "O148–H147", "O77–H149"], "bonds_to_break": ["Cl146–H147", "O148–H149", "Si85–O77"]}, "outcome": "Two saddles were found on the path. The step's largest rise is from the adsorbed complex to the products apart. On the way other bonds change, and later change back (in intermediate 1, O136–H149 formed; in intermediate 2, O123–H142 formed, and O136–H142 parted). A proton is held on the way by the surface's own O, so the surface helps this path as a base or a relay would. The relay gives its proton to a neighbouring silanol, which delivers it at the highest saddle, without the relay. ", "values": [{"quantity": "barrier", "definition": "The energy of saddle 2 less that of the adsorbed complex. It's the path's largest rise from a minimum to a later saddle. The path itself starts 0.20 eV above the latter, and no barrier between those two was calculated.", "eV": {"r²SCAN+rVV10": 1.34, "HSE06-D3(BJ)": 1.41, "rev-vdW-DF2": 1.31, "RPBE": 1.6}, "agreement": "The slab's 3 methods with dispersion span 0.10 eV, or 7% of r²SCAN+rVV10's value.", "zero_point_term_to_add_eV": {"r²SCAN+rVV10": -0.12}}, {"quantity": "saddle's energy from the gas", "definition": "The energy of saddle 2 less that of the reactants apart. It's negative where the saddle lies below the gas's level.", "eV": {"r²SCAN+rVV10": 0.1, "HSE06-D3(BJ)": 0.26, "rev-vdW-DF2": 0.19, "RPBE": 1.2}, "agreement": "The slab's 3 methods with dispersion agree on the sign, and span 0.16 eV. RPBE, without dispersion, has the same sign as r²SCAN+rVV10.", "zero_point_term_to_add_eV": {"r²SCAN+rVV10": 0.12}}, {"quantity": "reverse barrier", "definition": "The energy of saddle 2 less that of the path's end. It's the largest such rise on the way back from the path's end.", "eV": {"r²SCAN+rVV10": 0.27, "HSE06-D3(BJ)": 0.29, "rev-vdW-DF2": 0.22, "RPBE": 0.53}, "agreement": "The slab's 3 methods with dispersion span 0.07 eV, or 26% of r²SCAN+rVV10's value.", "zero_point_term_to_add_eV": {"r²SCAN+rVV10": -0.11}}, {"quantity": "largest rise", "definition": "Each method's own largest rise from one state to a later one, between the reactants and the products, among the states that it calculated. In r²SCAN+rVV10 it's from the adsorbed complex to the products apart.", "eV": {"r²SCAN+rVV10": 1.42, "HSE06-D3(BJ)": 1.41, "rev-vdW-DF2": 1.38, "RPBE": 1.6}, "agreement": "The slab's 3 methods with dispersion span 0.04 eV, or 3% of r²SCAN+rVV10's value.", "zero_point_term_to_add_eV": {"r²SCAN+rVV10": -0.11}}, {"quantity": "adsorption energy", "definition": "The energy of the adsorbed complex less that of the reactants apart. It's negative where the gas binds, and includes a proton's move to a base. Only places near the reacting sites were searched.", "eV": {"r²SCAN+rVV10": -1.24, "HSE06-D3(BJ)": -1.14, "rev-vdW-DF2": -1.12, "RPBE": -0.4}, "agreement": "The slab's 3 methods with dispersion agree on the sign, and span 0.12 eV, or 10% of r²SCAN+rVV10's value. RPBE, without dispersion, has the same sign as r²SCAN+rVV10.", "zero_point_term_to_add_eV": {"r²SCAN+rVV10": 0.24}}, {"quantity": "reaction energy", "definition": "The energy of the products apart less that of the reactants apart. It's negative where the step releases energy. The surface after was relaxed from this path's end, and may not be in its lowest form.", "eV": {"r²SCAN+rVV10": 0.18, "HSE06-D3(BJ)": 0.26, "rev-vdW-DF2": 0.26, "RPBE": 0.64}, "agreement": "The slab's 3 methods with dispersion agree on the sign, and span 0.08 eV, or 44% of r²SCAN+rVV10's value. RPBE, without dispersion, has the same sign as r²SCAN+rVV10.", "zero_point_term_to_add_eV": {"r²SCAN+rVV10": 0.13}}, {"quantity": "reaction energy to the lowest product found", "definition": "The same equation's energy, to the lowest product of a separate search over sites and conformers, which a learned potential proposed and DFT relaxed. No path to that product is given. This case's series take this value. Its route or site: by a relay. In it O77 is bonded to H149 and Si70; Si85 is bonded to O78, F145, F144 and Cl146; Cl146 is bonded to Si85; H149 is bonded to O77. r²SCAN+rVV10 chose that product, and in RPBE the record's other one is lower.", "eV": {"r²SCAN+rVV10": 0.14, "HSE06-D3(BJ)": 0.21, "rev-vdW-DF2": 0.22}}, {"quantity": "reaction energy before anything leaves", "definition": "The energy of the path's end less that of the reactants apart.", "eV": {"r²SCAN+rVV10": -0.16, "HSE06-D3(BJ)": -0.02, "rev-vdW-DF2": -0.03, "RPBE": 0.67}, "agreement": "The slab's 3 methods with dispersion agree on the sign, and span 0.14 eV, or 88% of r²SCAN+rVV10's value. RPBE, without dispersion, has the opposite sign to r²SCAN+rVV10.", "zero_point_term_to_add_eV": {"r²SCAN+rVV10": 0.23}}, {"quantity": "desorption energy of what leaves", "definition": "The energy of the products apart less that of the path's end. It includes the surface's relaxation afterwards, and no barrier to it was searched for.", "eV": {"r²SCAN+rVV10": 0.34, "HSE06-D3(BJ)": 0.28, "rev-vdW-DF2": 0.28, "RPBE": -0.02}, "agreement": "The slab's 3 methods with dispersion agree on the sign, and span 0.06 eV, or 18% of r²SCAN+rVV10's value.", "zero_point_term_to_add_eV": {"r²SCAN+rVV10": -0.1}}], "rate_constants": {"about": "log₁₀ of rates in s⁻¹ over one saddle at one site, by harmonic transition-state theory. Each takes its method's energies, and r²SCAN+rVV10's quantum vibrations of the atoms that the zero-point terms cover, with those under 50 cm⁻¹ raised to that. The spread is that of the methods with dispersion. It isn't the whole error, since tunnelling, other paths, anharmonic motion and the other atoms' entropy are left out. None is given where a barrier is too low for the theory, or from a molecule that the method binds by under 3kT. They haven't been checked against measurements, and aren't rates of growth or etching.", "tables": [{"of": "From the adsorbed complex over saddle 2.", "rates": [{"celsius": 25, "log10_per_second": {"r²SCAN+rVV10": -7.8, "HSE06-D3(BJ)": -8.9, "rev-vdW-DF2": -7.3, "RPBE": -12.1}, "spread_in_decades": 1.6}, {"celsius": 250, "log10_per_second": {"r²SCAN+rVV10": 1.4, "HSE06-D3(BJ)": 0.8, "rev-vdW-DF2": 1.7, "RPBE": -1.1}, "spread_in_decades": 0.9}, {"celsius": 600, "log10_per_second": {"r²SCAN+rVV10": 6.4, "HSE06-D3(BJ)": 6.0, "rev-vdW-DF2": 6.5, "RPBE": null}, "spread_in_decades": 0.5}]}, {"of": "Backwards from the path's end over saddle 2. The molecule can desorb instead, so this doesn't rank gases by how readily they react.", "rates": [{"celsius": 25, "log10_per_second": {"r²SCAN+rVV10": 9.5, "HSE06-D3(BJ)": 9.2, "rev-vdW-DF2": 10.4, "RPBE": null}, "spread_in_decades": 1.2}, {"celsius": 250, "log10_per_second": {"r²SCAN+rVV10": 10.6, "HSE06-D3(BJ)": 10.4, "rev-vdW-DF2": 11.1, "RPBE": null}, "spread_in_decades": 0.7}, {"celsius": 600, "log10_per_second": {"r²SCAN+rVV10": 11.1, "HSE06-D3(BJ)": null, "rev-vdW-DF2": null, "RPBE": null}}]}]}, "notes": ["In the adsorbed complex a proton is already shared or has passed to a base, and no other bond has changed. That is the lowest state found before the highest saddle.", "Where two minima follow each other on the path, the saddle between them wasn't located. They can differ in conformation or in bonding.", "No saddle was located between intermediate 1 and intermediate 2. But a chain of 23 DFT points joins them, in steps of at most 0.45 Å for an atom and 0.15 Å for a bond, and in r²SCAN+rVV10 its top lies at -0.22 eV, against +0.10 eV for saddle 2.", "No saddle was located between intermediate 3 and the path's end. But a chain of 10 DFT points joins them, in steps of at most 0.45 Å for an atom and 0.15 Å for a bond, and in r²SCAN+rVV10 its top lies at -0.13 eV, against +0.10 eV for saddle 2."], "states": {"about": "All of these are r²SCAN+rVV10's, unless a key names another method. An atom's number is its place in the cell, and a bonded neighbour is any atom within about 1.3 times the sum of the covalent radii, which at a saddle can be a mere contact. Energies count from the surface before the step, with any arriving gas far away. An imaginary wavenumber is from DFT's curvature along a direction that the optimiser's model gave, so its size is roughly a lower limit. Stiff vibrations are the harmonic ones above 1300 cm⁻¹, of the atoms around the reacting bonds alone. A slab's gap and edges are those of the whole thin slab at its k-points, surface states and underside included, so they aren't the material's own. Where a molecule has no bound empty level, its LUMO is a state of its box. The dipole is the whole cell's, and is positive where its positive end is on top. Bader's charges are from VASP's smooth valence density, in basins that critic2 found, and in tests lay up to 0.23 e from those of our DFT code (about 6% of Si's, and 10% of H's). ", "in_order": [{"state": "the surface before the step", "is": "a minimum", "lengths_Å": {"Si85–O77": 1.59}, "stiff_vibrations_per_cm": [3519, 3569], "bonded_neighbours_Å": {"O77": "Si85 1.59, Si70 1.63", "Si85": "F145 1.58, F144 1.58, O77 1.59, O78 1.60"}, "bader_charges_e": {"O77": -1.62, "Si85": 3.27}, "gap_eV": {"r²SCAN+rVV10": 6.22, "HSE06-D3(BJ)": 7.41}, "band_edges_from_the_vacuum_eV": {"r²SCAN+rVV10": {"highest_filled": -8.17, "lowest_empty": -1.95}, "HSE06-D3(BJ)": {"highest_filled": -9.1, "lowest_empty": -1.69}}, "dipole_e_Å": -0.09, "angles_deg": {"Si85–O77–Si70": 140}}, {"state": "the first arriving gas", "is": "a molecule of HCl", "lengths_Å": {"Cl146–H147": 1.28}, "stiff_vibrations_per_cm": [2979], "bonded_neighbours_Å": {"Cl146": "H147 1.28", "H147": "Cl146 1.28"}, "bader_charges_e": {"Cl146": -0.3, "H147": 0.3}, "homo_lumo_gap_eV": {"r²SCAN+rVV10": 7.79, "HSE06-D3(BJ)": 8.3}}, {"state": "the second arriving gas", "is": "a molecule of H₂O", "lengths_Å": {"O148–H149": 0.96}, "stiff_vibrations_per_cm": [1629, 3778, 3882], "bonded_neighbours_Å": {"O148": "H149 0.96, H150 0.96", "H149": "O148 0.96"}, "bader_charges_e": {"O148": -1.25, "H149": 0.62}, "homo_lumo_gap_eV": {"r²SCAN+rVV10": 7.19, "HSE06-D3(BJ)": 7.95}}, {"state": "the adsorbed complex", "is": "a minimum off the path, the lowest that was found before the step's heavy atoms react, which may lie at another site", "energy_eV": -1.24, "lengths_Å": {"O148–H147": 1.07, "Cl146–H147": 1.76, "O148–H149": 1.0, "Cl146–H126": 2.02, "Cl146–H139": 2.02}, "stiff_vibrations_per_cm": [1584, 1649, 2103, 3122, 3175, 3507, 3552], "bonded_neighbours_Å": {"H126": "O120 0.99", "H139": "O133 0.99", "Cl146": "none", "H147": "O148 1.07", "O148": "H149 1.00, H150 1.00, H147 1.07", "H149": "O148 1.00"}, "bader_charges_e": {"H126": 0.69, "H139": 0.67, "Cl146": -0.69, "H147": 0.64, "O148": -1.34, "sum over the atoms from the gas": 0.05}, "gap_eV": {"r²SCAN+rVV10": 5.58, "HSE06-D3(BJ)": 6.47}, "dipole_e_Å": -0.3}, {"state": "the path's start", "is": "a minimum", "energy_eV": -1.03, "lengths_Å": {"Si85–Cl146": 5.02, "O148–H147": 1.31, "O77–H149": 4.15, "Cl146–H147": 1.47, "O148–H149": 0.99, "Si85–O77": 1.6}}, {"state": "saddle 1", "is": "a saddle", "energy_eV": -0.27, "lengths_Å": {"Si85–Cl146": 2.46, "O148–H147": 1.0, "O77–H149": 3.95, "Cl146–H147": 2.11, "O148–H149": 1.3, "Si85–O77": 1.67}, "angles_deg": {"H147–Cl146–Si85": 79, "O77–Si85–Cl146": 168, "Cl146–H147–O148": 178, "H149–O148–H147": 120, "O148–H149–O77": 104, "Si85–O77–H149": 66}, "stiff_vibrations_per_cm": [1370, 1633, 1728, 2551, 3142, 3519, 3805], "bonded_neighbours_Å": {"O77": "Si70 1.60, Si85 1.67", "Si85": "F145 1.59, F144 1.62, O78 1.62, O77 1.67, Cl146 2.46", "Cl146": "Si85 2.46", "H147": "O148 1.00", "O148": "H150 0.96, H147 1.00", "H149": "O136 1.13"}, "bader_charges_e": {"O77": -1.62, "Si85": 3.24, "Cl146": -0.75, "H147": 0.69, "O148": -1.29, "H149": 0.69}, "gap_eV": {"r²SCAN+rVV10": 5.37, "HSE06-D3(BJ)": 6.26}, "dipole_e_Å": 0.1, "other_bonds_since_the_reactants": "O136–H149 formed"}, {"state": "intermediate 1", "is": "a minimum", "energy_eV": -0.3, "lengths_Å": {"Si85–Cl146": 2.33, "O148–H147": 0.98, "O77–H149": 3.84, "Cl146–H147": 2.5, "O148–H149": 1.44, "Si85–O77": 1.69}, "other_bonds_since_the_reactants": "O136–H149 formed"}, {"state": "intermediate 2", "is": "a minimum", "energy_eV": -0.27, "lengths_Å": {"Si85–Cl146": 2.35, "O148–H147": 0.97, "O77–H149": 2.92, "Cl146–H147": 2.34, "O148–H149": 3.46, "Si85–O77": 1.69}, "other_bonds_since_the_reactants": "O123–H142 and O136–H149 formed, and O136–H142 parted"}, {"state": "saddle 2", "is": "a saddle", "energy_eV": 0.1, "lengths_Å": {"Si85–Cl146": 2.2, "O148–H147": 0.96, "O77–H149": 1.27, "Cl146–H147": 2.89, "O148–H149": 3.6, "Si85–O77": 1.79}, "angles_deg": {"H147–Cl146–Si85": 86, "O77–Si85–Cl146": 155, "Cl146–H147–O148": 106, "H149–O148–H147": 115, "O148–H149–O77": 85, "Si85–O77–H149": 113}, "imaginary_wavenumber_per_cm": 643, "stiff_vibrations_per_cm": [1374, 1600, 1625, 2611, 3575, 3704, 3822], "bonded_neighbours_Å": {"O77": "Si70 1.66, Si85 1.79", "Si85": "O78 1.62, O77 1.79, F145 1.62, F144 1.64, Cl146 2.20", "Cl146": "Si85 2.20", "H147": "O148 0.96", "O148": "H147 0.96, H150 0.97", "H149": "O136 1.19"}, "bader_charges_e": {"O77": -1.54, "Si85": 3.23, "Cl146": -0.74, "H147": 0.64, "O148": -1.28, "H149": 0.67}, "gap_eV": {"r²SCAN+rVV10": 5.89, "HSE06-D3(BJ)": 6.85}, "dipole_e_Å": 0.0, "other_bonds_since_the_reactants": "O136–H149 formed"}, {"state": "intermediate 3", "is": "a minimum", "energy_eV": -0.14, "lengths_Å": {"Si85–Cl146": 2.13, "O148–H147": 0.96, "O77–H149": 0.98, "Cl146–H147": 3.68, "O148–H149": 4.74, "Si85–O77": 2.03}}, {"state": "the path's end", "is": "a minimum", "energy_eV": -0.16, "lengths_Å": {"Si85–Cl146": 2.03, "O148–H147": 0.96, "O77–H149": 0.97, "Cl146–H147": 5.29, "O148–H149": 4.72, "Si85–O77": 2.85}, "stiff_vibrations_per_cm": [1637, 3390, 3527, 3565, 3701, 3838], "bonded_neighbours_Å": {"O77": "H149 0.97, Si70 1.62", "Si85": "F145 1.57, F144 1.59, O78 1.58, Cl146 2.03", "Cl146": "Si85 2.03", "H147": "O148 0.96", "O148": "H147 0.96, H150 0.98", "H149": "O77 0.97"}, "bader_charges_e": {"O77": -1.46, "Si85": 3.21, "Cl146": -0.75, "H147": 0.65, "O148": -1.29, "H149": 0.67}, "gap_eV": {"r²SCAN+rVV10": 6.24, "HSE06-D3(BJ)": 7.39}, "dipole_e_Å": 0.35}, {"state": "the surface after the step", "is": "a minimum", "lengths_Å": {"Si85–Cl146": 2.03, "O77–H149": 0.97, "Si85–O77": 2.9}, "stiff_vibrations_per_cm": [3473, 3581, 3710], "bonded_neighbours_Å": {"O77": "H149 0.97, Si70 1.62", "Si85": "F145 1.57, F144 1.59, O78 1.58, Cl146 2.03", "Cl146": "Si85 2.03", "H149": "O77 0.97"}, "bader_charges_e": {"O77": -1.49, "Si85": 3.21, "Cl146": -0.74, "H149": 0.69}, "gap_eV": {"r²SCAN+rVV10": 6.27, "HSE06-D3(BJ)": 7.44}, "band_edges_from_the_vacuum_eV": {"r²SCAN+rVV10": {"highest_filled": -7.99, "lowest_empty": -1.72}, "HSE06-D3(BJ)": {"highest_filled": -8.93, "lowest_empty": -1.49}}, "dipole_e_Å": 0.11}, {"state": "the leaving gas", "is": "a molecule of H₂O", "lengths_Å": {"O148–H147": 0.96}, "stiff_vibrations_per_cm": [1637, 3781, 3886], "bonded_neighbours_Å": {"H147": "O148 0.96", "O148": "H147 0.96, H150 0.96"}, "bader_charges_e": {"H147": 0.63, "O148": -1.24}, "homo_lumo_gap_eV": {"r²SCAN+rVV10": 7.2, "HSE06-D3(BJ)": 7.96}}]}, "structures": {"about": "Positions in Å of the reacting groups and the atoms that hold them, with the vacuum along +z. The minima and saddles are r²SCAN+rVV10's. The slab is periodic in its plane, so two bonded atoms may be printed a cell apart.", "the path's start": "Si70 -5.97 9.00 12.51; O77 -4.96 10.15 13.06; O78 -2.65 11.26 13.73; Si85 -3.87 10.36 14.22; O136 -8.08 10.69 15.02; F144 -4.56 11.00 15.49; F145 -3.26 9.00 14.74; Cl146 -6.25 13.53 17.31; H147 -6.50 12.08 17.36; O148 -6.74 10.80 17.33; H149 -7.25 10.71 16.48; H150 -5.88 10.39 17.15", "saddle 1": "Si70 -5.91 9.04 12.44; O77 -4.83 10.14 12.86; O78 -2.67 11.18 13.73; Si85 -4.05 10.54 14.28; O136 -8.02 10.76 15.11; F144 -5.21 11.60 14.69; F145 -3.87 9.06 14.85; Cl146 -3.35 11.14 16.57; H147 -5.44 10.96 16.80; O148 -6.42 10.85 16.94; H149 -7.23 10.82 15.92; H150 -6.54 10.14 17.58", "saddle 2": "Si70 -6.02 8.90 12.58; O77 -5.49 10.18 13.50; O78 -2.95 11.00 13.62; Si85 -4.03 10.22 14.54; O136 -7.62 10.64 14.64; F144 -4.87 11.33 15.41; F145 -3.82 8.65 14.19; Cl146 -2.87 9.89 16.38; H147 -5.11 8.30 17.28; O148 -5.54 7.97 16.47; H149 -6.55 10.50 14.12; H150 -6.18 7.31 16.76", "the path's end": "Si70 -6.02 9.00 12.51; O77 -5.14 10.27 13.02; O78 -2.60 11.23 13.81; Si85 -3.28 10.70 15.14; O136 -7.88 10.66 14.86; F144 -4.74 11.24 15.40; F145 -3.28 9.13 15.17; Cl146 -2.28 11.35 16.78; H147 -5.47 7.23 17.70; O148 -5.53 7.40 16.75; H149 -5.68 10.87 13.55; H150 -6.19 6.76 16.41"}, "run_times": ["search for the lowest product with the learned potential PET-MAD and D3(BJ), 2 runs (147 to 150 atoms): 606 to 685 s each on 16 vCPUs (AMD EPYC, Intel Xeon).", "search for the step's paths with the learned potential PET-MAD and D3(BJ) (150 atoms): 7,811 s on 16 vCPUs (AMD EPYC).", "starts for a second search with the learned potential PET-MAD and D3(BJ) (150 atoms): 491 s on 8 vCPUs (AMD EPYC).", "searches for saddles and their ends with a learned potential, and not DFT (150 atoms): 202 s on one shared H100.", "single points on a second search's paths with the learned potential PET-MAD and D3(BJ) (150 atoms): 173 s on 4 vCPUs (AMD EPYC).", "first guesses at the step's saddles with the learned potential PET-MAD and D3(BJ) (147 atoms): 549 s on 16 vCPUs (AMD EPYC).", "relaxations with a learned potential, and not DFT (147 atoms): 36 s on one shared H100.", "checks of the proposed structures with the learned potential PET-MAD and D3(BJ) (147 atoms): 27 s on 8 vCPUs (AMD EPYC).", "search for adsorbed complexes with the learned potential PET-MAD and D3(BJ), 4 runs (150 atoms): 689 to 1,079 s each on 16 vCPUs (AMD EPYC, Intel Xeon).", "single points of a molecule or a capped cluster in HSE06-D3(BJ), ωB97M-V, r²SCAN+rVV10, in a triple-zeta basis, in PySCF, 2 runs (2 to 3 atoms): 6 to 12 s each on 8 vCPUs (AMD EPYC).", "CCSD(T) of a molecule or a capped cluster in a triple-zeta basis, with MP2 in a quadruple-zeta one, in PySCF, 2 runs (2 to 3 atoms): 6 to 8 s each on 8 vCPUs (AMD EPYC)."]}